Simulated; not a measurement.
{"formula": "Ba2Pd3Zn5", "space_group": "Ibam", "property": "Bader charges", "method": {"name": "r²SCAN, with Bader's analysis of the density", "program": "our DFT code", "known_error": "In our tests on over 100 crystals, our DFT code's and VASP's mean charges of an element differed by 0.01 e in the median, and by about 0.3 e at most, in perchlorates, where our DFT code's match a calculation with all the electrons."}, "notes": ["Sites are numbered by element in the order of the structure's list, and are given only where an element's atoms differ by 0.05 e or more.", "A Bader charge is not an oxidation state: in a salt it's usually smaller, and in an alloy it also counts how the atoms share the space.", "Our own script averages the atoms' charges, and gives any maximum of the density on a bond between two like atoms of a non-metal or metalloid to those atoms.", "Electrons between the atoms, as in an electride, count as an atom's unless the density has a maximum there."], "structure": {"cell": {"a": 10.381, "b": 12.837, "c": 6.387}, "sites": [["Ba", "8j", 0.2376, 0.1239, 0], ["Pd", "4a", 0, 0, 0.25], ["Pd", "8j", 0.1327, 0.3814, 0], ["Zn", "4b", 0.5, 0, 0.25], ["Zn", "8g", 0, 0.2674, 0.25], ["Zn", "8j", 0.1133, 0.8718, 0]], "relaxed_in": "r²SCAN", "starting_structure": "a calculated one from the Alexandria database"}, "values": {"mean_charges_e": {"Ba": 1.26, "Pd": -0.87, "Zn": 0.02}, "charges_of_unlike_sites_e": {"Pd1": -0.74, "Pd2": -0.93, "Zn1": 0.17, "Zn2": 0.0, "Zn3": -0.05}, "mean_basin_volumes_Å3": {"Ba": 25.6, "Pd": 24.2, "Zn": 17.8}}, "ground_state": {"method": "r²SCAN", "program": "our DFT code", "energy_above_hull_meV_per_atom": 45, "magnetic_order": "none"}, "run_times": {"this_property": ["Our DFT code, r²SCAN single point with Bader charges (20 atoms, 256 k-points): 34 s on 16 vCPUs (Intel Xeon)."]}}